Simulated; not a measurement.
{"formula": "Ag14AuGa", "space_group": "Amm2", "property": "Mössbauer parameters", "of": {"nucleus": "197Au"}, "method": {"name": "r²SCAN", "program": "dft", "known_error": "Those of linear gold(I) were 11 to 38% too small, and those of square-planar gold(III) up to 1.9 mm/s off, most of all where the measured one is near zero."}, "notes": ["Spin–orbit coupling is left out, which can move the gradients at and beside Au. In our tests it moved some heavy elements' by next to nothing, and Bi's in Bi₂Se₃ by over half.", "Where the asymmetry is near 1, the signs and Vzz's axis say little."], "structure": {"cell": {"a": 9.485, "b": 5.759, "c": 10.081}, "sites": [["Ag", "2a", 0, 0, 0.0007], ["Ag", "2a", 0, 0, 0.5], ["Ag", "4c", 0.2477, 0, 0.6657], ["Ag", "4c", 0.2509, 0, 0.1666], ["Ag", "4d", 0, 0.2492, 0.251], ["Ag", "4e", 0.5, 0.2499, 0.5809], ["Ag", "8f", 0.2513, 0.2488, 0.4158], ["Au", "2b", 0.5, 0, 0.8304], ["Ga", "2b", 0.5, 0, 0.3294]], "relaxed_in": "r²SCAN", "starting_structure": "a calculated one from the Alexandria database"}, "values": {"sites": {"Au": {"isomer_shift_mm_per_s": null, "quadrupole_splitting_mm_per_s": 0.59, "Vzz_1e21_V_per_m2": 4.84, "asymmetry": 0.98}}}, "ground_state": {"method": "r²SCAN", "program": "dft", "energy_above_hull_meV_per_atom": 16, "magnetic_order": "none"}, "notes_on_the_results": {"notes": ["The parameters are for atoms at rest. Velocities are for the γ ray of 77.3 keV. The splitting has the sign of eQVzz, for the ground level's tabulated quadrupole moment Q of +547 mb (Stone, IAEA, INDC(NDS)-0833, 2021).", "At Au the isomer shift comes out as +1.41 mm/s.", "At Au, a coarser mesh of k-points changes the quadrupole splitting by 0.03 mm/s.", "At Au the asymmetry is so near 1 that the quadrupole splitting and Vzz have no sign.", "By Löwdin's projections in the DFT code, Au's d orbitals hold 9.76 electrons, and dxy + dx²−y² − (dxz + dyz)/2 − dz² is −0.02, with z along the axis of Vzz. These counts move charge from anions to cations, so they compare only between sites with like neighbours, and to about 0.03 electron. A positive imbalance makes Vzz more positive, but uneven p orbitals, which aren't counted, often outweigh it.", "The isomer shift is against a source in Pt, from the density at the nucleus by a straight line that is fitted to the measured shifts of 12 sites. It misses those by nearly a fifth of their range, so the shift isn't given as a value."]}, "run_times": {"this_property": ["r²SCAN single point with electric field gradients (16 atoms, 847 k-points): 77 s on 16 vCPUs (Intel Xeon).", "r²SCAN single point with electric field gradients on a coarser k-mesh as a check (16 atoms, 400 k-points): 4.3 min on 4 vCPUs (Intel Xeon).", "r²SCAN single point (16 atoms, 864 k-points): 62 s on 16 vCPUs (AMD EPYC).", "Together these used 54 vCPU-minutes."]}}